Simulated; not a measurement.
{"title": "A matched pair for the selective deposition of Mo: MoCl₅, with BuNH₂ as the inhibitor, on TiN(100) and on Al₂O₃", "precursor": "MoCl₅ [molybdenum pentachloride]", "inhibitor": "BuNH₂ [butylamine]", "co-reactant": "H₂ [hydrogen]", "series": ["Selective deposition: MoCl₅ [molybdenum pentachloride], after each inhibitor, on two surfaces. The first is bare TiN(100), and the second is amorphous Al₂O₃ with 7.2 OH per nm²"], "method": "Plane-wave PAW DFT, on periodic slabs. Learned potentials quenched any glass and proposed the poses and paths, and r²SCAN+rVV10 refined the lowest, so it gives the structures, bond lengths and charges. The other functionals' energies are single points on those structures, with hybrids only where the slab has a gap. A lower pose or path may exist, and only a few sorts of first reaction were searched. On a layer those were up to three sorts at what is left of the surface, and one attack on the inhibitor.", "known_errors": "Such calculations failed our test of whether they predict a measured selectivity. A kinetic rule, which we fixed beforehand, turned their energies into a call of growth on one surface, on the other, or with no selectivity. It was right for 22 of 50 published cases (44%), where always saying “no selectivity” is right for 25. Of the 25 selective cases it got 6 and had 3 backwards, and it called 9 of the other 25 selective. Where all the functionals agreed it was right for 19 of 38. On 24 further cases it got 11, as does that same guess. This tests the slabs, the energies and that rule together, and says nothing of any one energy's accuracy. The simpler comparisons of rates that are given here weren't tested themselves, and neither they nor the methods' agreement should be read as a forecast of whether or where a film grows. Each surface is one small, ideal patch, which is taken to stay as it is. A rate is that of the most reactive site that was found, however scarce, so a face with few such sites can seem as reactive as one with many. Steps, grain boundaries, dirt, later reactions, the precursor's decomposition in the gas and the growth of nuclei are left out, so a ratio of first steps' rates isn't a film's selectivity. This method's transition states missed our check against measurements: r²SCAN+rVV10 put 18 of 19, mostly of small molecules on silicon and metals, lower against the gas than experiments do, and was off by 0.38 eV on average (76% of their mean size, or 3.7 decades in a rate at 250 °C), and rev-vdW-DF2 by 0.30 eV (59%). A second check judged r²SCAN+rVV10's mean errors by pass marks that we fixed beforehand. Its measurements are mostly of small molecules, and its desorptions mostly of weakly bound ones, near 200 K. The 55 free-energy barriers to desorption from metals were 22% off, mostly too high, which passes, but is no better than guessing one value for all (rev-vdW-DF2 was 30% off, mostly too low, and misses). Without Au and Ag r²SCAN+rVV10's error is 32%, which would miss. The 31 on bare oxides and graphite were 18% off, which passes (rev-vdW-DF2 was 29% off, and misses). The 20 prefactors of desorption were 1.5 decades off, mostly too high, which only just passes, but is no better than guessing one value for all. The 16 free-energy barriers to a first reaction on metals were 26% off, mostly too low, which misses (rev-vdW-DF2 was 26% off, mostly too low, and misses). The 14 free-energy barriers to a layer's decomposition on metals were 51% off, mostly too high, which misses, and is no better than guessing one value for all (rev-vdW-DF2 was 50% off, and misses). The worst was four times too high, in a perfect layer that left its fragments no free site, and 3 more layers gave no value. The 10 chances that a precursor reacts at a collision were 4.2 decades off, too high in 8, which misses, and is no better than guessing one value for all (rev-vdW-DF2 was 4.0 decades off, too high in 8, and misses). About half of those references are our estimates from the dose that saturates a face, whereas the calculation is for its best site. The 12 chances that H₂ or CH₄ reacts at a collision with a metal were 1.6 decades off, too high in 12, which passes (rev-vdW-DF2 was 1.0 decades off, too high in 10, and passes). The 43 full layers' densities were 27% off, which misses. On metals the outcome was right for 42 of 43 molecules that react on heating, and 18 of 27 that leave whole, which misses. Another 5 of its slowest cases hadn't ended. No rate was checked for a precursor of Mo, Ru or Hf, on a native oxide, or for any precursor on a layer. The Al₂O₃ slab isn't in its lowest form. The values here count from the slab as it was prepared, unless they say otherwise.", "definitions": "Energies are electronic ones, in eV, with no zero-point term. A binding energy, a top and a reaction energy count from the surface and the molecule apart, and are negative where they lie lower. A reaction's top is its highest saddle, or what stands in for one, and its products may lie higher still. Its barrier is that top above the whole molecule's bound state, as it's given. No barrier was searched between that state and the gas or a path's start, so the desorption barrier is taken as the binding's size. A reaction's values are those of the site where its path was followed, and its product may lie lower at another. A table of the fastest reaction's rates takes each method's own fastest at each temperature. But on a layer each reaction's way in from the gas was followed too, and gives the top where it's the harder step. A layer's loss counts from the intact layer, with any co-reactant apart. It's that of one of the better-held molecules, so a weaker one may go sooner, and the last ones later. A method that has no value for it is given r²SCAN+rVV10's in the fates. Those and the uptakes are a freshly dosed layer's, before any co-reactant. A star marks what is bound to the surface, and ·H a molecule or ligand that has taken up a hydrogen.", "rates": {"about": "Rates are by transition-state theory, from each named method's energies on r²SCAN+rVV10's structures, with a value for each temperature. The spread is the range of the methods' logarithms. rev-vdW-DF2 and optB88-vdW are close kin, so their agreement shows little. Gases are ideal, with their translation, rigid rotation, symmetry number and spin. Calculated vibrations are r²SCAN+rVV10's harmonic ones, of the whole molecule and of the surface's light atoms that it engages. A small imaginary one counts as real, and any under 50 cm⁻¹ is raised to that. Vibrations from the clean face are r²SCAN+rVV10's harmonic ones for the same sort of state without the inhibitor, so they leave out any entropy that crowding takes. Estimated vibrations come from a rule of ours, which turns a gas's rigid motions into soft vibrations and is fitted to calculated ones, so their prefactors are only typical ones. On 919 calculated states, most of them outside that fit, it misses the free energy's thermal part by 12% on average (about 13-fold in a rate at 280 °C), and by far more with bulky ligands, so it's shifted to match a like calculated state where there is one. Every site is taken to cover 0.2 nm², to match the calculated one, to ignore its neighbours and to trap each molecule that strikes it while it's empty. Desorption follows from that by detailed balance. “At once” marks a constant over kT/h, about 10¹³ s⁻¹, where this theory fails and no spread is given. A reaction's rate is how fast an unreacted site is converted for good, if that were its only reaction. A product can fall back until its by-product leaves, or until a further step uses it up, which is assumed to take a second. Only the time that a site spends unreacted is counted, so a rate can exceed that step's. A layer's group that leaves as a molecule counts as lost only once it's in the gas. An H atom that splits off an arriving molecule on a metal is assumed not to return. The rate includes the wait for a molecule, so it can't exceed the collisions, and methods that all reach that limit may still differ on the barrier. Tunnelling, other conformers and a weakly bound molecule's free gliding are left out, so the spread isn't the whole error. These are single steps on an ideal face, and not rates of growth.", "celsius": [250, 400, 550], "pressures_Pa": {"precursor": 10, "inhibitor": 100, "co-reactant": 100}}, "surfaces": {"TiN(100)": {"is": "bare TiN(100)", "work_function_eV": {"r²SCAN+rVV10": 2.79}}, "Al₂O₃": {"is": "amorphous Al₂O₃ with 7.2 OH per nm²", "note": "This is one patch of 1.1 nm² of one glass, whose sites differ from each other and from other patches'.", "its_form_here": "These are the values of another form of the surface, 0.15 eV below the prepared one in r²SCAN+rVV10, to which it relaxed once a molecule was taken off.", "slab's_band_edges_from_the_vacuum_eV": {"r²SCAN+rVV10": {"highest_filled": -6.02, "lowest_empty": -1.62}, "HSE06-D3(BJ)": {"highest_filled": -6.81, "lowest_empty": -1.44}}}}, "precursor_on_the_clean_surfaces": {"TiN(100)": {"cell": "1.16 nm², 104 atoms before the gas, 3×3 k-points and 510 eV", "whole_molecule": {"held_by": "4 bonds between its Cl and the face's Ti and 1 bond between its Mo and the face's N", "shortest_distances_Å": {"its Cl to the face's Ti": 2.42, "its Mo to the face's N": 2.23}, "its_most_stretched_bond": "Mo–Cl, by 10%", "bader_charge_of_the_bound_molecule_e": -1.43, "binding_energy_eV": {"r²SCAN+rVV10": -6.57, "rev-vdW-DF2": -5.69, "optB88-vdW": -5.89, "spread": "0.88 eV (13%)"}, "vibrations": "calculated", "desorption": {"log10_prefactor_per_second_at_400_C": 18.9, "log10_rate_constant_per_second": {"r²SCAN+rVV10": [-43.1, -29.3, -20.5], "rev-vdW-DF2": [-34.6, -22.7, -15.1], "optB88-vdW": [-36.6, -24.2, -16.4], "spread": [8.5, 6.6, 5.4]}}}, "fastest_reaction_by_r²SCAN+rVV10_at_400_C": {"equation": "MoCl₅ → MoCl₄* + Cl*", "doubts": ["Some of these results are doubtful; see the notes after them."], "sort": "scission of its Mo–Cl bond", "lengths_at_its_top_Å": {"Mo–Cl, parting": 3.46}, "bader_charge_of_the_gas's_atoms_at_its_end_e": -1.78, "reaction_energy_eV": {"r²SCAN+rVV10": -6.79, "rev-vdW-DF2": -5.97, "optB88-vdW": -6.19, "spread": "0.82 eV (12%)"}, "vibrations": "calculated", "log10_prefactor_per_second_at_400_C": 12.8, "notes_on_the_results": {"doubts": ["By r²SCAN+rVV10 at 400 °C its product mostly falls back, so its rate rests on the assumed further step, and would be higher if that is quicker."]}}}}, "inhibitor_on_the_clean_surfaces": {"TiN(100)": {"cell": "1.16 nm², 104 atoms before the gas, 3×3 k-points and 510 eV", "whole_molecule": {"held_by": "1 bond between its N and the face's Ti", "bader_charge_of_the_bound_molecule_e": -0.01, "binding_energy_eV": {"r²SCAN+rVV10": -1.34, "rev-vdW-DF2": -1.19, "optB88-vdW": -1.32, "spread": "0.15 eV (11%)"}, "vibrations": "calculated", "desorption": {"log10_prefactor_per_second_at_400_C": 17.7, "log10_rate_constant_per_second": {"r²SCAN+rVV10": [6.0, 8.7, 10.3], "rev-vdW-DF2": [7.5, 9.8, 11.2], "optB88-vdW": [6.2, 8.8, 10.4], "spread": [1.5, 1.1, 0.9]}}}, "fastest_reaction_by_r²SCAN+rVV10_at_400_C": {"equation": "BuNH₂ → C₄H₁₀N* + H*, by N–H scission, with the H going to the face's N", "doubts": ["Some of these results are doubtful; see the notes after them."], "sort": "scission of its N–H bond at the face's N", "lengths_at_its_top_Å": {"N–H, parting": 1.48, "H–N, forming": 1.18}, "bader_charge_of_the_gas's_atoms_at_its_end_e": -0.21, "reaction_energy_eV": {"r²SCAN+rVV10": -0.37, "rev-vdW-DF2": -0.17, "optB88-vdW": -0.3, "spread": "0.20 eV (54%)"}, "vibrations": "calculated", "log10_prefactor_per_second_at_400_C": 12.8, "notes_on_the_results": {"doubts": ["By r²SCAN+rVV10 at 400 °C its H could return within a second, so its rate holds only if that H is carried off."]}}, "other_reactions": [{"equation": "BuNH₂ → C₄H₁₀N* + H*, by C–H scission, with the H going to the face's N", "r²SCAN+rVV10": {"reaction_energy_eV": -0.07}, "notes_on_the_results": {"doubts": ["At 400 °C its product mostly falls back."]}}, {"equation": "BuNH₂ → C₄H₁₀N* + H*, by C–H scission, on the face's metal atoms", "r²SCAN+rVV10": {"reaction_energy_eV": -0.72}}]}, "Al₂O₃": {"whole_molecule": {"held_by": "1 bond between its N and the face's Al", "shortest_distances_Å": {"its N to the face's Al": 2.06}, "bader_charge_of_the_bound_molecule_e": 0.03, "binding_energy_eV": {"r²SCAN+rVV10": -1.68, "rev-vdW-DF2": -1.57, "optB88-vdW": -1.78, "HSE06-D3(BJ)": -1.69, "ωB97M-V": -1.73, "spread": "0.21 eV (12%)"}, "vibrations": "calculated", "desorption": {"log10_prefactor_per_second_at_400_C": 18.1, "log10_rate_constant_per_second": {"r²SCAN+rVV10": [3.5, 6.8, 8.8], "rev-vdW-DF2": [4.5, 7.5, 9.4], "optB88-vdW": [2.5, 6.0, 8.1], "HSE06-D3(BJ)": [6.7, 8.8], "ωB97M-V": [2.9, 6.3, 8.5]}}}, "fastest_reaction_by_r²SCAN+rVV10_at_400_C": {"equation": "OH* + BuNH₂ → C₄H₁₀N* + H₂O", "sort": "condensation of its N–H with the face's O–H group", "lengths_at_its_top_Å": {"N–H, parting": 1.43, "H–O, forming": 1.13, "Al–N, forming": 1.92}, "reaction_energy_with_the_by_product_in_the_gas_eV": {"r²SCAN+rVV10": 0.5, "rev-vdW-DF2": 0.47, "optB88-vdW": 0.35, "HSE06-D3(BJ)": 0.39, "ωB97M-V": 0.41, "spread": "0.15 eV (30%)"}, "the_same_with_the_product_settled_to_a_lower_form_which_the_rates_do_not_use_eV": {"r²SCAN+rVV10": 0.32, "rev-vdW-DF2": 0.32, "optB88-vdW": 0.19, "HSE06-D3(BJ)": 0.21, "ωB97M-V": 0.23, "spread": "0.13 eV (41%)"}, "desorption_barrier_of_the_by_product_eV": {"r²SCAN+rVV10": 0.81, "rev-vdW-DF2": 0.76, "optB88-vdW": 0.77, "HSE06-D3(BJ)": 0.75, "ωB97M-V": 0.71, "spread": "0.10 eV (12%)"}, "vibrations": "calculated", "log10_prefactor_per_second_at_400_C": 12.9}, "other_reactions": [{"equation": "BuNH₂ → C₄H₁₀N* + H*, by N–H scission", "r²SCAN+rVV10": {"reaction_energy_eV": -0.3}, "notes_on_the_results": {"doubts": ["At 400 °C its product mostly falls back."]}}]}}, "inhibitor_layers": {"TiN(100)": {"form": "a layer of C₄H₁₀N from BuNH₂, held by N–Ti bonds (BuNH₂ → C₄H₁₀N* + ½ H₂)", "doubts": ["Some of these results are doubtful; see the notes after them."], "molecules_in_the_cell": 10, "molecules_per_nm2": 5.6, "height_Å": 7.4, "bonds_to_the_face": {"N–Ti": {"for_each_molecule": 1.0, "mean_Å": 1.93}}, "share_of_the_face_hidden_from_above": 1.0, "widest_opening_from_above_Å": 0.0, "widest_opening_with_one_missing_Å": 2.0, "energy_of_adding_the_first_eV": {"r²SCAN+rVV10": -0.93, "rev-vdW-DF2": -0.72, "optB88-vdW": -0.91, "spread": "0.21 eV (23%)"}, "loss_by_heat": {"equation": "C₄H₁₀N* → C₄H₉N + H*", "note": "In r²SCAN+rVV10 its top is crossed far faster than this, and the rate is set by the escape of what leaves.", "reaction_energy_with_the_by_product_adsorbed_eV": {"r²SCAN+rVV10": 1.16, "rev-vdW-DF2": 1.04, "optB88-vdW": 1.07, "spread": "0.12 eV (10%)"}, "reaction_energy_with_the_by_product_in_the_gas_eV": {"r²SCAN+rVV10": 2.5, "optB88-vdW": 2.46}, "vibrations": "calculated", "log10_rate_per_molecule_per_second": {"r²SCAN+rVV10": [4.5], "rev-vdW-DF2": [-0.6, 3.7, 6.2], "optB88-vdW": [-3.1, 4.7]}}, "loss_by_H₂": {"equation": "C₄H₁₀N* + H₂ → BuNH₂ + H* (one of its paths)", "reaction_energy_with_the_by_product_in_the_gas_eV": {"r²SCAN+rVV10": 1.28, "rev-vdW-DF2": 1.15, "optB88-vdW": 1.44, "spread": "0.29 eV (23%)"}, "vibrations": "calculated"}, "notes_on_the_results": {"doubts": ["The program warned of the cell with 11 molecules (density in vacuum)."]}}, "Al₂O₃": {"form": "a layer of C₄H₁₀N from BuNH₂, held by N–Al bonds, in place of some of the face's OH (BuNH₂ + OH* → C₄H₁₀N* + H₂O)", "doubts": ["Some of these results are doubtful; see the notes after them."], "molecules_in_the_cell": 4, "molecules_per_nm2": 3.6, "height_Å": 3.7, "bonds_to_the_face": {"N–Al": {"for_each_molecule": 1.5, "mean_Å": 2.03}}, "hydrogen_bonds": {"its N–H to the face's O": {"for_each_molecule": 0.8, "mean_Å": 2.04}}, "share_of_the_face_hidden_from_above": 0.91, "widest_opening_from_above_Å": 1.8, "widest_opening_with_one_missing_Å": 3.9, "face's_protons_left_in_the_cell": {"O–H": 2}, "energy_of_adding_the_first_eV": {"r²SCAN+rVV10": 0.06, "rev-vdW-DF2": 0.01, "optB88-vdW": -0.12, "HSE06-D3(BJ)": -0.05, "ωB97M-V": -0.02, "spread": "0.18 eV"}, "loss_by_heat": {"equation": "BuNH₂* → BuNH₂", "doubts": ["Some of these results are doubtful; see the notes after them."], "reaction_energy_with_the_by_product_in_the_gas_eV": {"r²SCAN+rVV10": 1.09, "rev-vdW-DF2": 0.9, "optB88-vdW": 1.17, "HSE06-D3(BJ)": 1.1, "ωB97M-V": 1.15, "spread": "0.27 eV (25%)"}, "vibrations": "calculated", "log10_rate_per_molecule_per_second": {"r²SCAN+rVV10": [6.2, 8.5, 9.9], "rev-vdW-DF2": [8.0, 9.8, 11.0], "optB88-vdW": [5.8, 8.2, 9.7], "HSE06-D3(BJ)": [6.4, 8.6, 10.0], "ωB97M-V": [5.7, 8.1, 9.6]}, "notes_on_the_results": {"doubts": ["Its energy rises all the way to its products, with no transition state.", "The layer is crowded, in that its weakest molecule gains 0.3 eV less than a lone one in r²SCAN+rVV10. Any one molecule's loss can relieve that, so a fast loss may only thin the layer."]}}, "notes_on_the_results": {"doubts": ["At 200 °C, with the inhibitor at 100 Pa and what it gives off at 0.1 Pa, this layer's free energy is about 0.3 eV a cell above that of a layer of 2 molecules, by r²SCAN+rVV10 and a lone molecule's thermal terms. So it would fill only with more of the inhibitor, or less of that gas.", "A proton moved as the first molecule relaxed, so that its energy is that of C₄H₁₁N, and not quite its equation's."]}}}, "precursor_on_a_full_layer": {"TiN(100)": {"note": "These take the layer as given, though r²SCAN+rVV10 doesn't show it to stay at 400 or 550 °C.", "cell": "1.78 nm², with 310 atoms in the slab and its layer, 2×2 k-points and a cutoff of 510 eV", "doubts": ["Some of these results are doubtful; see the notes after them."], "whole_molecule": {"held_by": "the charge that it has traded with the surface, with no bond or hydrogen bond, going by distances", "bader_charge_of_the_bound_molecule_e": -0.76, "binding_energy_eV": {"r²SCAN+rVV10": -1.61, "rev-vdW-DF2": -1.22, "optB88-vdW": -1.49, "spread": "0.39 eV (24%)"}, "vibrations": "estimated", "desorption": {"log10_prefactor_per_second_at_400_C": 16.8, "log10_rate_constant_per_second": {"r²SCAN+rVV10": [5.9, 7.9], "rev-vdW-DF2": [6.4, 8.8, 10.2], "optB88-vdW": [3.9, 6.8, 8.6]}}}, "notes_on_the_results": {"doubts": ["The bound precursor is partly or wholly an ion, with no bond to the face or the layer. Such ions repel, so this binding holds only for about one to a cell, and doesn't show that they would fill the sites. No hybrid checked that transfer of charge, which semilocal functionals tend to overstate."]}}, "Al₂O₃": {"note": "These take the layer as given, though r²SCAN+rVV10 doesn't show it to stay at 250 or 400 or 550 °C.", "doubts": ["Some of these results are doubtful; see the notes after them."], "whole_molecule": {"held_by": "bonding of its Mo to the face's O", "shortest_distances_Å": {"its Mo to the face's O": 2.24}, "bader_charge_of_the_bound_molecule_e": -0.17, "binding_energy_eV": {"r²SCAN+rVV10": -1.36, "rev-vdW-DF2": -1.15, "optB88-vdW": -1.44, "HSE06-D3(BJ)": -1.49, "spread": "0.34 eV (25%)"}, "vibrations": "estimated", "desorption": {"log10_prefactor_per_second_at_400_C": 18.5, "log10_rate_constant_per_second": {"r²SCAN+rVV10": [5.5, 8.4, 10.2], "rev-vdW-DF2": [7.5, 10.0, 11.5], "optB88-vdW": [4.8, 7.9, 9.8], "HSE06-D3(BJ)": [4.3, 7.5, 9.5], "spread": [3.2, 2.5, 2.0]}}}, "notes_on_the_results": {"doubts": ["A proton of the surface has already moved in the bound state, from which no path was searched, so a barrier from it is an upper limit, and a rate that waits on it a lower one.", "Other bonds changed too, or an inhibitor was pushed up, and the energies include that."]}}}, "precursor_on_a_layer_with_one_molecule_missing": {"TiN(100)": {"note": "These take the layer as given, though r²SCAN+rVV10 doesn't show it to stay at 400 or 550 °C.", "cell": "1.78 nm², with 295 atoms in the slab and its layer, 2×2 k-points and a cutoff of 510 eV", "not_searched": ["The products of scission of its Mo–Cl bond didn't keep their bonds as DFT relaxed them."], "whole_molecule": {"held_by": "bonding of its Cl to the face's Ti, bonding of its Mo to an inhibitor's N and hydrogen bonding of its Cl to an inhibitor's H", "shortest_distances_Å": {"its Mo to an inhibitor's N": 2.32, "its Cl to the face's Ti": 2.46}, "bader_charge_of_the_bound_molecule_e": -1.44, "binding_energy_eV": {"r²SCAN+rVV10": -3.64, "rev-vdW-DF2": -2.48, "optB88-vdW": -2.86, "spread": "1.16 eV (32%)"}, "vibrations": "estimated", "desorption": {"log10_prefactor_per_second_at_400_C": 19.3, "log10_rate_constant_per_second": {"r²SCAN+rVV10": [-15.0, -7.3, -2.5], "rev-vdW-DF2": [-3.8, 1.3, 4.6], "optB88-vdW": [-7.5, -1.5]}}}, "fastest_reaction_by_r²SCAN+rVV10_at_400_C": {"doubts": ["Some of these results are doubtful; see the notes after them."], "sort": "an attack at the N that anchors the inhibitor, with a ligand going to the face's Ti", "reaction_energy_with_the_by_product_in_the_gas_eV": {"r²SCAN+rVV10": -1.45, "rev-vdW-DF2": -1.39, "optB88-vdW": -1.25, "spread": "0.20 eV (14%)"}, "vibrations": "estimated", "notes_on_the_results": {"doubts": ["Its energy rises all the way to its products, with no transition state.", "The surface without what leaves was built afresh from the undisturbed layer, which gave a lower form than the search's own. No path to that form was searched.", "In that form its ligand is on a like atom near the one that its path reached."]}}}}, "run_times": {"about": "Measured hours of all the calculations that this pair draws on, most of which other records share. A card is a GPU.", "programs": ["dft", "dft", "PET-MAD-S 1.6.0", "simple-dftd3 1.7"], "r²SCAN+rVV10": {"core_hours": 2994.73}, "rev-vdW-DF2": {"core_hours": 307.03}, "optB88-vdW": {"core_hours": 249.69}, "HSE06-D3(BJ)": {"core_hours": 28.76, "card_hours": 0.15}, "ωB97M-V": {"core_hours": 9.75, "card_hours": 0.14}, "searches, and other runs": {"core_hours": 1228.04, "card_hours": 0.43}}}